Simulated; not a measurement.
{"formula": "Al2SbAs", "space_group": "I-42d", "property": "point defect", "of": {"defect": "As vacancy"}, "method": {"name": "HSE06 supercell at one k-point, with the atoms held where r²SCAN+rVV10 left them after a search in PBEsol, and corrected for its size", "program": "VASP 6.6.1, with our DFT code for the band gap and the permittivities, and pydefect 0.10.1 for the correction", "known_error": "Seven anion vacancies' levels were 0.5 eV from measured ones on average."}, "notes": ["Charges from +3 to −3 were calculated, in a supercell of 48 atoms whose images lie 11.1 Å apart. There, at one mean-value k-point, away from Γ, VASP relaxed 18 defect structures with PBEsol, and then, with r²SCAN+rVV10, the best at each charge that the defect held. A relaxation stops, often at its first step in the second functional, once it is predicted to gain under 4 meV more in the first or 8 meV in the second, and that gain is counted. One that runs out of steps may have up to 50 meV left. The size correction (after Kumagai and Oba) uses a static permittivity of 11.0 to 11.1 by axis.", "The remaining notes are on the crystal's structure and ground state.", "The gap in r²SCAN+rVV10 is typically 20 to 30% too narrow, by our tests.", "With spin–orbit coupling a gap in r²SCAN+rVV10 is usually too narrow, so it needn't be nearer the real one than the gap without."], "values": {"host_band_gap_eV": 1.83, "stable_charges": [1, -1], "further_charges_may_be_stable": true, "transition_levels": [{"charges": "+1/-1", "above_valence_band_eV": 0.84, "below_conduction_band_eV": 0.99}]}, "structure": {"cell": {"a": 5.914, "c": 11.784}, "sites": [["Al", "8d", 0.2763, 0.25, 0.125], ["Sb", "4a", 0, 0, 0], ["As", "4b", 0, 0, 0.5]], "relaxed_in": "r²SCAN+rVV10", "starting_structure": "a calculated one from the Alexandria database"}, "ground_state": {"method": "r²SCAN+rVV10", "program": "our DFT code", "energy_above_hull_meV_per_atom": 18, "magnetic_order": "none"}, "notes_on_the_results": {"notes": ["VASP then ran HSE06 on five of the defect's structures and on the perfect cell, with the atoms held. Those are the states that were stable in r²SCAN or might become so, and the hybrid hasn't tested any other charge. The valence-band top is the perfect cell's highest level, moved by r²SCAN's step from its k-point to the true top, and the gap of 1.8 eV is HSE06's by our DFT code. These values leave out spin–orbit coupling, which narrows the ground state's gap by 0.14 eV.", "As the Fermi level rises through the gap, the defect's charge goes from +1 to −1. (+1/−1) lies 0.84 eV above the valence-band top and 0.99 eV below the conduction-band bottom. It takes more than one electron at once, but there the charge 0 lies 0.08 eV higher, so near that a negative U isn't shown.", "Counting from the valence-band top, the study from r²SCAN+rVV10's energies, in the same gap, has (+1/0) at 0.74 eV; (0/−1) at 0.78 eV.", "At a charge of +1, its 4 nearest Al (at first 2.47 Å away) move by up to 0.3 Å outwards and 0.4 Å inwards. At a charge of −1, its 4 nearest Al (at first 2.47 Å away) move about 0.3 Å inwards."]}, "run_times": {"this_property": ["Our DFT code, r²SCAN single point, 2 runs (8 atoms): 6 s (75 k-points) and 6 s (200 k-points) on 4 vCPUs.", "Our DFT code, r²SCAN single point with band energies, 3 runs (8 atoms): from 7 s (75 k-points, bands at 49 k-points) to 8 s (5×5×5 k-mesh, bands at 4 k-points) on 4 vCPUs, summing to 22 s.", "Our DFT code, HSE06 single point with band energies (8 atoms, 75 k-points, bands at 2 k-points): 37 s on 16 vCPUs (AMD EPYC).", "Our DFT code, r²SCAN DFPT Γ-point phonons, permittivity and Born charges with their ground state (8 atoms, 75 k-points, 7×7×7 k-mesh for the density and further k-points of its own for the field's response): 34 s on 16 vCPUs (AMD EPYC).", "pydefect, finite-size charge corrections, 23 runs: 2 to 4 s each on 4 vCPUs, summing to 61 s.", "Its runs, timed or not, include those on the perfect crystal, and the semilocal search for the defect's structures."]}}